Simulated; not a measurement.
{"formula": "Ba5Al2As6", "space_group": "Pbam", "property": "relaxed structure and formation energy", "method": {"name": "r²SCAN+rVV10", "program": "dft"}, "notes": ["A learned potential took the relaxation's first steps, and DFT finished it. No distortion of lower symmetry was looked for, except any that an order of spins or orbitals brings, so the crystal may be unstable against one.", "The hull is built from a list of measured and predicted phases of these elements, in the same method. Most of those were relaxed by a learned potential and then loosely by DFT, which in a few left the potential's cell as it was.", "A label such as Ba1 counts that element's sites, in the structure's order.", "The formation energy is relative to bcc Ba, fcc Al and grey As.", "Our list of phases has no other structure of this formula, so none was compared."], "caution": "Some of these results are doubtful; see the notes after them.", "structure": {"cell": {"a": 12.706, "b": 14.295, "c": 4.393}, "sites": [["Ba", "2a", 0, 0, 0], ["Ba", "4g", 0.0866, 0.2559, 0], ["Ba", "4g", 0.1746, 0.5084, 0], ["Al", "4h", 0.1766, 0.7046, 0.5], ["As", "4g", 0.1608, 0.7996, 0], ["As", "4h", 0.0021, 0.412, 0.5], ["As", "4h", 0.1648, 0.102, 0.5]], "relaxed_in": "r²SCAN+rVV10", "before_relaxation": {"source": "a calculated one from the Alexandria database", "space_group": "Pbam", "cell": {"a": 12.851, "b": 14.545, "c": 4.451}, "sites": [["Ba", "2a", 0, 0, 0], ["Ba", "4g", 0.0882, 0.2569, 0], ["Ba", "4g", 0.1733, 0.5132, 0], ["Al", "4h", 0.1765, 0.7049, 0.5], ["As", "4g", 0.1592, 0.7989, 0], ["As", "4h", 0.0028, 0.4122, 0.5], ["As", "4h", 0.1641, 0.1033, 0.5]]}}, "values": {"formation_energy_eV_per_atom": -1.162, "energy_above_hull_meV_per_atom": 66, "cohesive_energy_eV_per_atom": 4.01, "band_gap_eV": 0.35, "gap_is_direct": true, "least_direct_gap_eV": 0.35, "density_g_per_cm3": 4.95, "volume_Å3_per_atom": 30.69, "magnetic_order": "none", "dimensions_of_bonding": 3, "is_polar": false, "nearest_neighbours_Å": {"Al–As": 2.49, "As–As": 2.52, "Ba–As": 3.24}, "neighbours": {"Ba1": "6 As (4 at 3.37 and 2 at 3.52 Å) [BaAs₆ octahedron, angles 81 to 99°]", "Ba2": "6 As at 3.24 to 3.31 Å [BaAs₆ octahedron, angles 80 to 101°]", "Ba3": "7 As at 3.28 to 3.65 Å and 2 Al at 3.56 Å [1 more As at 4.17 Å]", "Al": "4 As (1 at 2.49, 2 at 2.59 and 1 at 2.82 Å) [AlAs₄ tetrahedron, uneven bonds, angles 104 to 116°]", "As1": "2 Al at 2.59 Å (116° apart) and 4 Ba at 3.24 to 3.65 Å", "As2": "1 As at 2.52 Å, 1 Al at 2.82 Å (As–As–Al 125°) and 6 Ba (2 at 3.31, 2 at 3.34 and 2 at 3.40 Å)", "As3": "1 Al at 2.49 Å and 6 Ba (2 at 3.26, 2 at 3.28 and 2 at 3.37 Å)"}, "shortest_distances_of_other_pairs_Å": {"Ba–Ba": 3.78}, "lowest_mixture_of_other_formulas": [{"formula": "Ba3Al2As4", "space_group": "Pnma", "share_of_atoms": 0.462, "formation_energy_eV_per_atom": -1.187, "structure_is_from": "the Materials Project"}, {"formula": "Ba3AlAs3", "space_group": "Cmce", "share_of_atoms": 0.359, "formation_energy_eV_per_atom": -1.289, "structure_is_from": "the Materials Project"}, {"formula": "Ba3As4", "space_group": "Fdd2", "share_of_atoms": 0.179, "formation_energy_eV_per_atom": -1.213, "structure_is_by_analogy": true}], "energy_above_that_mixture_meV_per_atom": 66}, "notes_on_the_results": {"notes": ["With a gap as narrow as this crystal's, r²SCAN+rVV10 can put the wrong valley lowest, as it does in Ge.", "Through its 6 As, Ba1 shares faces with 4 Ba, edges with 2 Ba, and corners with 10 Ba (Ba–As–Ba 123 to 137°) and 8 Al. Through its 6 As, Ba2 shares faces with 2 Ba, edges with 4 Ba and 4 Al, and corners with 12 Ba (Ba–As–Ba 120 to 156°). Through its 7 As, Ba3 shares faces with 5 Ba, edges with 4 Ba and 2 Al, and corners with 9 Ba and 4 Al. Through its 4 As, Al shares edges with 6 Ba, and corners with 8 Ba and 2 Al (Al–As–Al 116°).", "No moments survive from a start with parallel spins.", "The band gap is direct, at a point near k = (0, 0.44, 0). Here k is in the reciprocal axes of the conventional cell.", "In r²SCAN+rVV10, a gap as narrow as this crystal's is often half the real one, or less."], "on_the_method": {"known_error": "On compounds with a large volume per atom in our tests, it missed measured formation enthalpies by 0.06 eV per atom and volumes by 1.7% on average. Its competing phases and elements may have used any of our builds. Put on one zero, their energies agreed within 0.13 meV per atom in nine of ten, but about one magnetic run in fifty ended in another state."}}, "run_times": {"relaxation_and_ground_state": ["The learned potential PET-MAD, first guess at the structure, which DFT may not use (26 atoms): 10 s on 4 vCPUs (AMD EPYC).", "r²SCAN+rVV10 single point, 2 runs (26 atoms): 9 s (12 k-points, spin-polarised) and 10 s (60 k-points) on 16 vCPUs (AMD EPYC).", "r²SCAN+rVV10 relaxation (26 atoms, 24 k-points, 8 steps): 45 s on 16 vCPUs (Intel Xeon).", "r²SCAN+rVV10 single point with band energies, 3 runs (26 atoms, 32 k-points): from 13 s (bands at 7 k-points) to 38 s (bands at 70 k-points) on 16 vCPUs (AMD EPYC), summing to 66 s.", "Together these used 35 vCPU-minutes."]}}